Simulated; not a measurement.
{"formula": "AgPdO2", "space_group": "P2/m", "property": "dielectric response", "method": {"name": "r²SCAN perturbation theory, at 0 K", "program": "dft", "known_error": "In our tests against measurements, in r²SCAN, electronic permittivities over 5, in transition metals' compounds, were typically 16% too high (12 crystals), and static ones under 20 in those compounds were 13% off (10, mostly measured at room temperature)."}, "notes": ["The indices and the reflectance, at normal incidence, hold well below the gap and above the vibrations, and the polarisability is by Clausius and Mossotti's relation. A single permittivity is a mean over directions, and the single index and the reflectance follow from the mean electronic permittivity. The principal indices are listed lowest first, and the birefringence is their spread.", "Tensors have x along a and y in the plane of a and b, and a Born tensor is that of the atom at its site's listed position, with a row for each direction of the field. An element's sites are numbered in the structure's order.", "The listed frequencies are harmonic, at Γ and transverse, with each degenerate set given once. Stability away from Γ wasn't calculated.", "The remaining notes are on the crystal's structure and ground state.", "r²SCAN puts Cu's and Ag's filled d levels too high, so such a compound's gap is typically 0.8 to 1.5 eV too narrow, and can close."], "caution": "Some of these results are doubtful; see the notes after them.", "structure": {"cell": {"a": 6.205, "b": 3.021, "c": 6.338, "beta": 117.28}, "sites": [["Ag", "1a", 0, 0, 0], ["Ag", "1c", 0, 0, 0.5], ["Pd", "1d", 0.5, 0, 0], ["Pd", "1h", 0.5, 0.5, 0.5], ["O", "2m", 0.2626, 0, 0.3585], ["O", "2n", 0.4025, 0.5, 0.7635]], "relaxed_in": "r²SCAN", "starting_structure": "a calculated one from the Materials Project"}, "values": {"static_permittivity": 17.9, "electronic_permittivity": 12.3, "ionic_permittivity": 5.63, "refractive_index": 3.5, "principal_refractive_indices": [3.263, 3.472, 3.749], "birefringence": 0.486, "reflectance_below_the_gap": 0.309, "electronic_polarisability_Å3_per_formula_unit": 9.95, "static_permittivity_tensor": [[15.5, 0, -1.1], [0, 20.4, 0], [-1.1, 0, 17.8]], "electronic_permittivity_tensor": [[11.3, 0, -1.4], [0, 12.1, 0], [-1.4, 0, 13.4]], "born_charges_e": [{"site": "Ag1", "mean": 1.18, "tensor": [[1.34, 0, 0.1], [0, 0.68, 0], [0.44, 0, 1.52]]}, {"site": "Ag2", "mean": 1.44, "tensor": [[1.91, 0, 0.48], [0, 1.25, 0], [0.12, 0, 1.15]]}, {"site": "Pd1", "mean": 1.12, "tensor": [[-1.31, 0, 0.14], [0, 3.3, 0], [0.75, 0, 1.36]]}, {"site": "Pd2", "mean": 2.84, "tensor": [[1.59, 0, -0.95], [0, 4.12, 0], [-1.11, 0, 2.81]]}, {"site": "O1", "mean": -1.7, "tensor": [[-1.12, 0, -0.53], [0, -2.99, 0], [-0.45, 0, -1.0]]}, {"site": "O2", "mean": -1.58, "tensor": [[-0.65, 0, 0.65], [0, -1.68, 0], [0.36, 0, -2.41]]}], "infrared_active_frequencies_cm-1": [35, 49, 68, 69, 114, 143, 152, 251, 269, 396, 482, 537, 588, 605, 620], "permittivity_that_each_adds": [1.5, 0.59, 0.99, 0.09, 0.2, 0.3, 0.34, 0.1, 0.07, 0.09, 0.04, 0.54, 0.31, 0.37, 0.11], "other_optical_frequencies_cm-1": [240, 370, 474, 485, 560, 590], "highest_polar_longitudinal_frequency_cm-1": 630}, "ground_state": {"method": "r²SCAN", "program": "dft", "energy_above_hull_meV_per_atom": 0, "magnetic_order": "none"}, "notes_on_the_results": {"notes": ["The k-mesh may be coarse for the vibrations. It wasn't refined further, since a small error in their forces would change the static permittivity by under 4%.", "The least direct gap is only 0.79 eV in r²SCAN, whose gaps are usually too narrow, so the electronic permittivity and the figures that grow with it may be too large. In our tests r²SCAN's ε∞ was 7% above measurement in GaAs, but 29% in Cu₂O, whose band edge has d states.", "Of the 5.63 that the ions add to the mean permittivity, 1.50 comes from the vibration at 35 cm⁻¹ (kinetic energy 89% Ag), 0.99 from that at 68 cm⁻¹ (87% Ag) and 0.59 from that at 49 cm⁻¹ (79% Ag and 17% Pd). The polar vibrations' mean frequency, weighted by what each adds and taken over inverse squares, is 57 cm⁻¹.", "The lowest optical vibration's kinetic energy is 89% Ag, and the highest one's 84% O and 14% Pd.", "With so narrow a gap the electronic permittivity can be far off.", "The structure's symmetry forbids piezoelectricity.", "The remaining notes are on the crystal's structure and ground state.", "Learned potentials relaxed some other structures of this formula and put them higher, and DFT didn't calculate them, so one may still be lower."]}, "run_times": {"this_property": ["r²SCAN DFPT Γ-point phonons, permittivity and Born charges with their ground state (8 atoms, 360 k-points, further k-points of its own for the field's response): 64 s on 16 vCPUs (AMD EPYC)."]}}